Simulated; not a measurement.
{"formula": "Na3Sc3MoO8", "space_group": "C2/m", "property": "magnetic ground state among collinear orders", "method": {"name": "r²SCAN+U (U = 2.7 eV on Mo)", "program": "dft", "known_error": "On oxides and halides with a U in our tests, it told rightly whether a magnet has a net moment or is an antiferromagnet in 158 of 184, missed measured ordered moments by 0.3 μB on average, and gave an order to 10 of 11 that really have none. Its competing phases and elements may have used any of our builds. Put on one zero, their energies agreed within 0.13 meV per atom in nine of ten, but about one magnetic run in fifty ended in another state."}, "notes": ["The moments are spins alone, and a site's is that within a sphere whose radius is about 0.4 of its atom's shortest bond. That holds only a third to three quarters of a 4d or 5d ion's spin.", "A label such as O1 counts that element's sites, in the structure's order.", "The gap in r²SCAN+U may be too narrow, but a U on Mo or W can also open a gap in a crystal that is really a metal.", "With a U, an order of the d orbitals can distort a crystal far more than it really does."], "caution": "Some of these results are doubtful; see the notes after them.", "structure": {"cell": {"a": 10.95, "b": 6.264, "c": 6.532, "beta": 123.62}, "sites": [["Na", "2a", 0, 0, 0], ["Na", "4e", 0.25, 0.25, 0], ["Sc", "2d", 0, 0.5, 0.5], ["Sc", "4f", 0.25, 0.25, 0.5], ["Mo", "2c", 0, 0, 0.5], ["O", "4i", 0.2308, 0, 0.6971], ["O", "4i", 0.2677, 0, 0.2987], ["O", "8j", 0.0152, 0.2389, 0.3053]], "relaxed_in": "r²SCAN+U (U = 2.7 eV on Mo)", "starting_structure": "a calculated one from the Alexandria database"}, "values": {"magnetic_order": "antiferromagnetic", "kind_of_order_is_decided_in_this_method": true, "net_moment_μB_per_formula_unit": 0.0, "site_moments_μB": {"Mo": [1.1, -1.1], "O1": [0.05, -0.05]}, "list_of_orders": [{"order": "the ground state's order (spins opposed in none of the Mo–Mo pairs at 6.26 Å, all at 6.31 Å and 2/3 at 6.54 Å)", "energy_meV_per_magnetic_atom": -3.8}, {"order": "spins opposed in none of the Mo–Mo pairs at 6.26 Å, all at 6.31 Å and 1/3 at 6.54 Å", "energy_meV_per_magnetic_atom": -3.2}, {"order": "spins opposed in all of the Mo–Mo pairs at 6.26 Å, half at 6.31 Å and 1/3 at 6.54 Å", "energy_meV_per_magnetic_atom": -2.2}, {"order": "spins opposed in all of the Mo–Mo pairs at 6.26 Å, half at 6.31 Å and 2/3 at 6.54 Å", "energy_meV_per_magnetic_atom": -2.2}, {"order": "parallel spins", "energy_meV_per_magnetic_atom": 0}]}, "ground_state": {"method": "r²SCAN+U", "program": "dft", "energy_above_hull_meV_per_atom": 46}, "notes_on_the_results": {"notes": ["By their coarse meshes of k-points, the list's energies can be several meV off.", "The crystal's structure is within 0.1 Å of space group R-3m.", "The crystal's relaxation began in space group R-3m with 15 atoms in the primitive cell, and didn't keep that symmetry.", "Spins are parallel out to 6.26 Å, and opposed in all of the Mo–Mo pairs at 6.31 Å and in 2/3 at 6.54 Å. The spins form alternating (100) layers, 4.6 Å apart. With its spins parallel, the net moment is 2.00 μB per formula unit, which counts the spin outside the spheres too.", "This is the lowest state found from seven collinear starts. The list's distances and energies, per Mo, are from rougher runs with fewer k-points, on the structure relaxed from parallel spins. With the full k-points, and relaxed only where that promised a gain, this state lies 3.8 meV per Mo below parallel spins. Relaxing this order promised next to no gain, so its structure is the one to which the parallel start relaxed. The list leaves out further states, from −0.5 up.", "The electrons with a U may settle in several states, and this is the lowest that a search found in this cell. The orbitals with a U have less symmetry than the starting structure, and the atoms were free to follow. A run that starts from free atoms' orbitals, with high parallel spins, ends instead in another insulating state. That lies 6 meV per atom above the lowest state that a search of the orbitals finds, with both on a starting guess that a learned potential had relaxed and DFT hadn't."]}}